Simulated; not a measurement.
{"formula": "Pu2OBr3", "space_group": "C2/m", "property": "effective masses", "method": {"name": "r²SCAN+rVV10 without spin–orbit coupling or phonons, as the bare bands' conductivity masses, averaged over each edge's carriers at 300 K", "program": "The DFT code and BoltzTraP2 26.3.1"}, "notes": ["A carrier's mass is the harmonic mean over directions.", "The distance to the next band is the least at one k-point, among the states within 0.1 eV of the edge.", "The moments are held in their order, which a real crystal may have lost at 300 K. Another order, even of nearly the same energy, can halve or double a heavy mass.", "Values are capped at 50 mₑ. A heavier mass is only rough, and the interpolation's noise can make it far too light.", "In reality an actinide's 5f bands are much changed by spin–orbit coupling and by correlation, which are left out, so the figures for any edge that is made of them are only a rough guide.", "Coordinates of k are in the reciprocal axes of the conventional cell.", "The remaining notes are on the crystal's structure and ground state.", "A partly filled 5f shell has several states in r²SCAN, and a calculation can end in one that is up to 0.1 eV per atom above the lowest, with another gap and another ranking of the magnetic orders.", "r²SCAN puts the filled 5f levels of plutonium too high and the empty ones too low, so the real gap may be much wider than r²SCAN's, as it was by 1.5 to 2 eV in our tests of three dioxides.", "r²SCAN+rVV10 can choose the wrong magnetic order, or give one to a crystal that really has none."], "caution": "Some of these results are doubtful; see the notes after them.", "structure": {"cell": {"a": 16.485, "b": 3.998, "c": 10.832, "beta": 118.77}, "sites": [["Pu", "4i", 0.0858, 0, 0.444], ["Pu", "4i", 0.3687, 0, 0.2144], ["O", "4i", 0.0744, 0, 0.6506], ["Br", "4i", 0.1598, 0, 0.0113], ["Br", "4i", 0.2674, 0, 0.3796], ["Br", "4i", 0.4494, 0, 0.7813]], "relaxed_in": "r²SCAN+rVV10", "starting_structure": "a calculated one from the Alexandria database"}, "values": {"electron_mass_mₑ": 31, "electron_masses_by_direction_mₑ": {"along b": 14, "at 5° from a": 46, "at 5° from the normal to the ab plane": "over 50"}, "electron_density_of_states_mass_mₑ": 21, "effective_density_of_conduction_states_at_300_K_per_cm3": 2.3e+21, "conduction_bottom_at": "near k = (0, 0.29, 0.47)", "distance_to_the_next_conduction_band_of_its_spin_eV": 0.0, "hole_mass_mₑ": 9.8, "hole_masses_by_direction_mₑ": {"along b": 3.4, "along a": "over 50", "normal to the ab plane": "over 50"}, "hole_density_of_states_mass_mₑ": 15, "effective_density_of_valence_states_at_300_K_per_cm3": 1.4e+21, "valence_top_at": "near k = (1, 0.21, 0)", "distance_to_the_next_valence_band_of_its_spin_eV": 0.18}, "ground_state": {"method": "r²SCAN+rVV10", "program": "dft", "energy_above_hull_meV_per_atom": 11, "magnetic_order": "antiferromagnetic"}, "notes_on_the_results": {"notes": ["Electrons, whose edge lies at a point near k = (0, 0.29, 0.47): 14.1 mₑ along b, 45.9 at 5° from a and 200 at 5° from the normal to the ab plane, with a harmonic mean of 30.7. Their density-of-states mass, with all bands and valleys, is 20.5 mₑ. At the edge's own wavevector, the next band of its spin lies 0.13 eV higher. Among the states within 0.1 eV of the edge, that vertical distance falls to zero.", "Holes, whose edge lies at a point near k = (1, 0.21, 0): 3.41 mₑ along b, 110 along a and 340 normal to the ab plane, with a harmonic mean of 9.83. Their density-of-states mass, with all bands and valleys, is 14.9 mₑ. At the edge's own wavevector, the next band of its spin lies 0.38 eV lower. Among the states within 0.1 eV of the edge, that vertical distance falls to about 0.18 eV.", "HSE06 puts the conduction bottom at zone-boundary point k = (0.5, 0.5, 0), so the electrons' masses may differ from these.", "HSE06 puts the valence top at zone-boundary point k = (0.5, 0.5, 0), so the holes' masses may differ from these.", "The gap of these bands, 0.32 eV, is well under HSE06's, 0.92, so their edges may be other states than the real ones, or have other shapes.", "The remaining notes are on the crystal's structure and ground state.", "The crystal's strongest bonds, judged by their lengths, formed layers before its relaxation, and now form a three-dimensional network.", "The ground state's moments on plutonium are the spins alone, without the orbital moments that spin–orbit coupling brings. The real moments on plutonium, and their order, may be quite different, or they may vanish."], "on_the_method": {"known_error": "We have no test on magnets or on bands as narrow as its electrons' and holes', whose masses depend strongly on the functional, and whose real carriers often hop as small polarons."}}, "run_times": {"this_property": ["r²SCAN+rVV10 single point with band energies, 5 runs (12 atoms, 144 k-points, spin-polarised): from 2.3 min (bands at 1 k-point) to 3.6 min (bands at 60 k-points) on 16 vCPUs, summing to 14 min.", "BoltzTraP2, band interpolation and Boltzmann transport (12 atoms, 14 bands, 305 irreducible k-points): 6 s on 4 vCPUs (AMD EPYC).", "Together these used 3.9 vCPU-hours."]}}